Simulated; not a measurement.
{"formula": "K2IrH7", "space_group": "C2/c", "property": "relaxed structure and formation energy", "method": {"name": "r²SCAN", "program": "dft", "known_error": "On compounds other than oxides and halides in our tests, it missed measured formation enthalpies by 0.06 eV per atom and volumes by 1.6% on average. Its competing phases and elements may have used any of our builds. Put on one zero, their energies agreed within 0.13 meV per atom in nine of ten, but about one magnetic run in fifty ended in another state."}, "notes": ["A learned potential took the relaxation's first steps, and DFT finished it. No distortion of lower symmetry was looked for, except any that an order of spins or orbitals brings, so the crystal may be unstable against one.", "The values with spin–orbit coupling rest on a further run, with no atom moved. All the others leave it out.", "The hull is built from a list of measured and predicted phases of these elements, in the same method. Most of those were relaxed by a learned potential and then loosely by DFT, which in a few left the potential's cell as it was.", "In our tests the cohesive energies of 22 transition metals missed by 0.4 eV per atom on average, and a compound carries its elements' errors in proportion.", "The formation energy leaves out zero-point energy, which matters with so much hydrogen.", "A label such as H1 counts that element's sites, in the structure's order.", "The formation energy is relative to bcc K, fcc Ir and H₂ molecules.", "The gap in r²SCAN is typically 20 to 30% too narrow, by our tests.", "With spin–orbit coupling a gap in r²SCAN is usually too narrow, so it needn't be nearer the real one than the gap without."], "structure": {"cell": {"a": 12.744, "b": 5.217, "c": 10.311, "beta": 127.37}, "sites": [["K", "8f", 0.1575, -0.0032, 0.0464], ["Ir", "4e", 0, 0.4994, 0.25], ["H", "4e", 0, 0.8075, 0.25], ["H", "8f", 0.0648, 0.2506, 0.2246], ["H", "8f", 0.0848, 0.3914, 0.6916], ["H", "8f", 0.1295, 0.5002, 0.447]], "relaxed_in": "r²SCAN", "before_relaxation": {"source": "a calculated one from the Alexandria database", "space_group": "C2/c", "cell": {"a": 12.622, "b": 5.173, "c": 10.102, "beta": 126.81}, "sites": [["K", "8f", 0.1591, 0.0017, 0.0518], ["Ir", "4e", 0, 0.4944, 0.25], ["H", "4e", 0, 0.8085, 0.25], ["H", "8f", 0.0656, 0.2411, 0.2233], ["H", "8f", 0.0841, 0.3949, 0.6859], ["H", "8f", 0.1314, 0.4954, 0.4505]]}}, "values": {"formation_energy_eV_per_atom": -0.367, "energy_above_hull_meV_per_atom": 40, "cohesive_energy_eV_per_atom": 2.88, "band_gap_eV": 4.28, "gap_is_direct": false, "least_direct_gap_eV": 4.31, "density_g_per_cm3": 3.38, "volume_Å3_per_atom": 13.62, "magnetic_order": "none", "formation_energy_with_spin_orbit_eV_per_atom": -0.366, "band_gap_with_spin_orbit_eV": 4.13, "least_direct_gap_with_spin_orbit_eV": 4.14, "dimensions_of_bonding": 3, "is_polar": false, "nearest_neighbours_Å": {"Ir–H": 1.61, "K–H": 2.64}, "neighbours": {"K": "10 H at 2.64 to 3.10 Å", "Ir": "7 H at 1.61 to 1.67 Å [IrH₇ pentagonal bipyramid]", "H1": "1 Ir at 1.61 Å and 2 K at 2.64 Å", "H2": "1 Ir at 1.64 Å and 4 K at 2.81 to 3.10 Å", "H3": "1 Ir at 1.63 Å and 2 K at 2.77 and 2.98 Å", "H4": "1 Ir at 1.67 Å and 3 K (1 at 2.67, 1 at 2.73 and 1 at 2.76 Å)"}, "shortest_distances_of_other_pairs_Å": {"K–Ir": 3.51, "K–K": 3.52}, "lowest_mixture_of_other_formulas": [{"formula": "K3Ir2H9", "space_group": "P6_3/mmc", "share_of_atoms": 0.467, "formation_energy_eV_per_atom": -0.403, "structure_is_from": "Alexandria"}, {"formula": "K3IrH6", "space_group": "Fm-3m", "share_of_atoms": 0.333, "formation_energy_eV_per_atom": -0.468, "structure_is_from": "OQMD"}, {"formula": "H2", "share_of_atoms": 0.2}], "energy_above_that_mixture_meV_per_atom": -23}, "notes_on_the_results": {"notes": ["The crystal lies 40 meV per atom above another structure of this formula, one from our own calculations in space group Imm2. That structure has a formation energy of −0.407 eV per atom and 14.5 Å³ per atom, and is listed with 10 atoms in its primitive cell. On its own mesh of k-points, that structure's gap is 4.5 eV in r²SCAN.", "No moments survive from a start with parallel spins.", "The band gap is indirect, from the zone-boundary point k = (1, 0, 0) to Γ. The least direct gap lies at Γ. Here k is in the reciprocal axes of the conventional cell."]}, "run_times": {"relaxation_and_ground_state": ["The learned potential PET-MAD, first guess at the structure, which DFT may not use (20 atoms): 16 s on 4 vCPUs (Intel Xeon).", "r²SCAN single point, 2 runs (20 atoms): 8 s (24 k-points) and 10 s (45 k-points, spin-polarised) on 4 vCPUs (Intel Xeon).", "r²SCAN single point (20 atoms, 160 k-points): 5 s on 16 vCPUs (AMD EPYC).", "r²SCAN relaxation (20 atoms, 45 k-points, 7 steps): 7 s on 16 vCPUs (AMD EPYC).", "r²SCAN single point with band energies (20 atoms, 45 k-points, bands at 86 k-points): 5 s on 16 vCPUs (AMD EPYC).", "r²SCAN single point with band energies (20 atoms, 45 k-points, bands at 15 k-points): 15 s on 4 vCPUs (Intel Xeon).", "r²SCAN+SOC single point with band energies, 2 runs (20 atoms, 24 k-points): 7 s (with a search for the band edges over many further k-points) and 18 s (bands at 12 k-points) on 16 vCPUs.", "Together these used 14 vCPU-minutes."]}}